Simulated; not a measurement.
{"formula": "W", "space_group": "Pm-3n", "property": "surface energy and work function", "of": {"face": "(1 1 0)", "termination": "half a plane of W, with W at 0.89 Å beneath it as cut"}, "method": {"name": "r²SCAN on a slab", "program": "dft", "known_error": "In our r²SCAN tests, work functions were 0.2 eV too low on average and up to 0.7 (37 faces of 16 crystals), and five elements' mean surface energies within 21% of measurement; compounds' are untested."}, "notes": ["The surface stress is rough: in our test on one face of a metal, it went from 0.8 to 1.9 N/m with the mesh and the thickness.", "The cut leaves half of one plane on each side, and a face that ends in a whole plane can have very different values.", "The cut breaks 60.9 W–W (2.53 to 3.10 Å) bonds per nm², for the two new faces together.", "The slab is bare and stoichiometric. A learned potential (PET-OMat) chose its cut and starting positions, from which r²SCAN relaxed it. A reconstruction may have been missed, and no other thickness was tried.", "The values leave out spin–orbit coupling.", "The remaining notes are on the crystal's structure and ground state.", "A real form can lie above another if it is made at high pressure or temperature. DFT can also misrank two forms, as r²SCAN puts rutile above anatase, and hcp Co above bcc."], "structure": {"cell": {"a": 5.054}, "sites": [["W", "2a", 0, 0, 0], ["W", "6c", 0.25, 0, 0.5]], "relaxed_in": "r²SCAN", "starting_structure": "a calculated one from the Open Quantum Materials Database", "slab": {"atoms": 48, "thickness_A": 10.7, "surface_cell": {"a": 5.05, "b": 14.3, "gamma": 90.0}}}, "values": {"surface_energy_J_per_m2": 3.85, "work_function_eV": 4.63, "tensile_surface_stress_averaged_over_directions_N_per_m": 3.9, "outer_atoms_move_out_from_slab_middle_A": {"W": -0.25}}, "measured": ["Measured on W (Im-3m): mean surface energy 2.765 J/m².", "Measured on W (Im-3m): mean surface energy 2.8 J/m² (solid-vapor surface).", "Measured on W (Im-3m): mean surface energy 2.8 J/m² (crystal-vapor).", "Measured on W (Im-3m): work function 5.1 eV (single crystal, (110) face, photoemission).", "Measured on W (Im-3m): work function 5.44 eV (single crystal, (110) face, measured with Sr atomic beam, hot surface, surface ionisation).", "Measured on W (Im-3m): work function 5.1 eV ((110) face, clean metal, UV photoelectron spectroscopy)."], "ground_state": {"method": "r²SCAN", "program": "dft", "energy_above_hull_meV_per_atom": 111, "magnetic_order": "none"}, "notes_on_the_results": {"notes": ["Another cut of this face gives 3.79 J/m², as the mean of its two sides.", "The remaining notes are on the crystal's structure and ground state.", "The crystal lies 111 meV per atom above another structure of this formula, a measured one (COD 9006486) in space group Im-3m."]}, "run_times": {"this_property": ["The learned potential PET-OMat, first guess at the structure, which DFT may not use (8 atoms): 8 s on 4 vCPUs (AMD EPYC).", "The learned potential PET-OMat, screening and relaxations of candidate slabs, 3 runs (at most 112 atoms): from 33 s (1 face) to 1.8 min (8 faces) on 16 vCPUs (Intel Xeon), summing to 3.1 min.", "r²SCAN relaxation in a fixed cell, 6 runs (cell with vacuum): from 4.2 min (24 atoms, 64 k-points, 5 steps) to 26 min (64 atoms, 18 k-points, 7 steps) on 16 vCPUs (AMD EPYC), summing to 64 min.", "r²SCAN single point, 9 runs: from 27 s (16 atoms, 832 k-points) to 3.6 min (64 atoms, 40 k-points, cell with vacuum) on 16 vCPUs, summing to 14 min.", "r²SCAN single point, 3 runs (8 atoms): from 14 s (1,573 k-points) to 54 s (1,672 k-points) on 4 vCPUs (AMD EPYC), summing to 1.8 min.", "Together these used 22 vCPU-hours.", "These runs were for 6 cuts of its faces together."]}}